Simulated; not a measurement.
{"formula": "La12MgFe6", "space_group": "Im-3", "property": "relaxed structure and formation energy", "method": {"name": "r²SCAN", "program": "dft", "known_error": "On magnetic metals in our tests, it missed measured formation enthalpies by 0.08 eV per atom and volumes by 2% on average. Its competing phases and elements may have used any of our builds. Put on one zero, their energies agreed within 0.13 meV per atom in nine of ten, but about one magnetic run in fifty ended in another state."}, "notes": ["A learned potential took the relaxation's first steps, and DFT finished it. No distortion of lower symmetry was looked for, except any that an order of spins or orbitals brings, so the crystal may be unstable against one.", "The hull is built from a list of measured and predicted phases of these elements, in the same method. Most of those were relaxed by a learned potential and then loosely by DFT, which in a few left the potential's cell as it was.", "In our tests the cohesive energies of 22 transition metals missed by 0.4 eV per atom on average, and a compound carries its elements' errors in proportion.", "The states at the Fermi level are averaged over about 0.1 eV.", "Our list of phases has no other structure of this formula, so none was compared.", "r²SCAN puts the magnetic metals Cr, Fe and Co too low in energy beside many of their compounds, so one that has been made can seem unstable, most of all where that element is among its competing phases. In our tests, the formation energies of CoSb, Co₂P, Zr₂Co, HfCo₂, FeGe, FeSi and Cr₃Si lay about 0.1 to 0.2 eV per atom above measured ones, but those of Pt's alloys with Cr or Fe (CrPt₃, FePt, FePt₃ and Fe₃Pt) lay about as far below.", "r²SCAN can give a metal moments that are too large, or that the real one lacks, and can choose the wrong order."], "caution": "Some of these results are doubtful; see the notes after them.", "values": {"formation_energy_eV_per_atom": 0.138, "energy_above_hull_meV_per_atom": 155, "cohesive_energy_eV_per_atom": 3.91, "band_gap_eV": 0.0, "states_at_fermi_level_per_eV_per_atom": 0.95, "unenhanced_sommerfeld_coefficient_mJ_per_K2_per_mol_of_atoms": 2.24, "density_g_per_cm3": 6.08, "volume_Å3_per_atom": 29.14, "magnetic_order": "antiferromagnetic", "kind_of_order_is_decided_in_this_method": false, "net_moment_μB_per_formula_unit": 0.0, "dimensions_of_bonding": 3, "is_polar": false, "nearest_neighbours_Å": {"Fe–Fe": 2.23, "La–Fe": 2.87, "La–Mg": 3.73}, "neighbours": {"La": "4 Fe (1 at 2.87, 2 at 3.10 and 1 at 3.72 Å), 1 Mg at 3.73 Å and 8 La (4 at 3.74 and 4 at 3.89 Å)", "Mg": "12 La at 3.73 Å [icosahedron]", "Fe": "1 Fe at 2.23 Å and 8 La (2 at 2.87, 4 at 3.10 and 2 at 3.72 Å)"}, "lowest_mixture_of_other_formulas": [{"formula": "La", "share_of_atoms": 0.421}, {"formula": "Fe", "share_of_atoms": 0.316}, {"formula": "La4Mg", "space_group": "I4/mmm", "share_of_atoms": 0.263, "formation_energy_eV_per_atom": -0.065, "structure_is_from": "the Materials Project"}], "energy_above_that_mixture_meV_per_atom": 155}, "structure": {"cell": {"a": 10.346}, "sites": [["La", "24g", 0, 0.1975, 0.3022], ["Mg", "2a", 0, 0, 0], ["Fe", "12e", 0.1078, 0, 0.5]], "relaxed_in": "r²SCAN", "before_relaxation": {"source": "a guess, made by putting other elements into a known structure and scaling its cell", "space_group": "Im-3", "cell": {"a": 10.222}, "sites": [["La", "24g", 0, 0.1924, 0.3136], ["Mg", "2a", 0, 0, 0], ["Fe", "12e", 0.1174, 0, 0.5]]}}, "notes_on_the_results": {"notes": ["The formation energy is relative to double hcp La, hcp Mg and ferromagnetic bcc Fe.", "The magnetic order is undecided, since the lowest states are too close to rank with confidence.", "A non-collinear magnetic order, of which none was calculated, is likely to be lower.", "In its magnetic order, a distortion strains the crystal by up to 1.3% and shifts atoms by up to 0.04 Å, which is averaged out in the structure that is given."]}, "run_times": {"relaxation_and_ground_state": ["The learned potential PET-OMat, first guess at the structure, which DFT may not use (19 atoms): 10 s on 4 vCPUs (Intel Xeon).", "r²SCAN single point, 2 runs (19 atoms): 36 s (3×3×3 k-mesh, spin-polarised) and 40 s (5×5×5 k-mesh, light settings) on 4 vCPUs (Intel Xeon).", "r²SCAN single point, 18 runs (spin-polarised): from 12 s to 2.2 min (both of those: 19 atoms, 5×5×5 k-mesh, light settings) on 16 vCPUs, summing to 16 min.", "r²SCAN relaxation, 3 runs (spin-polarised, 5 steps): from 43 s to 1.9 min (both of those: 19 atoms, 5×5×5 k-mesh) on 16 vCPUs (Intel Xeon), summing to 4.3 min.", "r²SCAN single point with band energies (38 atoms, 108 k-points, bands at 72 k-points, spin-polarised): 5.8 min on 16 vCPUs (Intel Xeon).", "Together these used 7.1 vCPU-hours."]}}